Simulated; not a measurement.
{"formula": "K2LiGaBi2", "space_group": "Ibam", "property": "Bader charges", "method": {"name": "r²SCAN+rVV10, with Bader's analysis of the density", "program": "our DFT code", "known_error": "In our tests on over 100 crystals, our DFT code's and VASP's mean charges of an element differed by 0.01 e in the median, and by about 0.3 e at most, in perchlorates, where our DFT code's match a calculation with all the electrons."}, "notes": ["A Bader charge is not an oxidation state: in a salt it's usually smaller, and in an alloy it also counts how the atoms share the space.", "Our own script averages the atoms' charges, and gives any maximum of the density on a bond between two like atoms of a non-metal or metalloid to those atoms.", "The values leave out spin–orbit coupling.", "The remaining notes are on the crystal's structure and ground state.", "Without spin–orbit coupling, the gap in r²SCAN+rVV10 of a compound of Pb, Bi or Po can be far wider than the real one, as it is in PbTe and Bi₂Te₃.", "With spin–orbit coupling a gap in r²SCAN+rVV10 is usually too narrow, so it needn't be nearer the real one than the gap without."], "structure": {"cell": {"a": 6.798, "b": 15.937, "c": 6.923}, "sites": [["K", "8j", 0.2397, 0.167, 0], ["Li", "4a", 0, 0, 0.25], ["Ga", "4b", 0.5, 0, 0.25], ["Bi", "8j", 0.2306, 0.4004, 0]], "relaxed_in": "r²SCAN+rVV10", "starting_structure": "a calculated one, made by putting other elements into a structure from the Materials Project or the Crystallography Open Database and relaxing it with the learned potential PET-OMat"}, "values": {"mean_charges_e": {"K": 0.74, "Li": 0.86, "Ga": 0.2, "Bi": -1.27}, "mean_basin_volumes_Å3": {"K": 24.1, "Li": 4.3, "Ga": 21.4, "Bi": 56.8}}, "ground_state": {"method": "r²SCAN+rVV10", "program": "our DFT code", "energy_above_hull_meV_per_atom": 0, "magnetic_order": "none"}, "notes_on_the_results": {"notes": ["The remaining notes are on the crystal's structure and ground state.", "Spin–orbit coupling takes the ground state's density of states at the Fermi level from 0.00 to 0.07 per eV per atom."]}, "run_times": {"this_property": ["Our DFT code, r²SCAN+rVV10 single point with Bader charges (12 atoms, 120 k-points): 59 s on 4 vCPUs (Intel Xeon)."]}}